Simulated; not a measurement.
{"formula": "BaCoSi2", "space_group": "R-3m", "property": "Bader charges", "method": {"name": "r²SCAN, with Bader's analysis of the density", "program": "our DFT code", "known_error": "In our tests on over 100 crystals, our DFT code's and VASP's mean charges of an element differed by 0.01 e in the median, and by about 0.3 e at most, in perchlorates, where our DFT code's match a calculation with all the electrons."}, "notes": ["A Bader charge is not an oxidation state: in a salt it's usually smaller, and in an alloy it also counts how the atoms share the space.", "Our own script averages the atoms' charges, and gives any maximum of the density on a bond between two like atoms of a non-metal or metalloid to those atoms.", "Electrons between the atoms, as in an electride, count as an atom's unless the density has a maximum there.", "The remaining notes are on the crystal's structure and ground state.", "r²SCAN puts the magnetic metals Cr, Fe and Co too low in energy beside many of their compounds, so one that has been made can seem unstable, most of all where that element is among its competing phases.", "r²SCAN can give a metal moments that are too large, or that the real one lacks, and can choose the wrong order."], "values": {"mean_charges_e": {"Ba": 1.11, "Co": -0.71, "Si": -0.2}, "mean_basin_volumes_Å3": {"Ba": 27.4, "Co": 16.5, "Si": 18.5}}, "structure": {"cell": {"a": 3.933, "c": 18.134}, "sites": [["Ba", "3a", 0, 0, 0], ["Co", "3b", 0, 0, 0.5], ["Si", "6c", 0, 0, 0.1974]], "relaxed_in": "r²SCAN", "starting_structure": "a calculated one from the Alexandria database"}, "ground_state": {"method": "r²SCAN", "program": "our DFT code", "energy_above_hull_meV_per_atom": 88, "magnetic_order": "antiferromagnetic"}, "notes_on_the_results": {"notes": ["The remaining notes are on the crystal's structure and ground state.", "Another structure of this formula, one from Alexandria in space group Pmmn, lies 44 meV per atom below the crystal."]}, "run_times": {"this_property": ["Our DFT code, r²SCAN single point with Bader charges (8 atoms, 675 k-points, spin-polarised): 19 s on 16 vCPUs (Intel Xeon)."]}}